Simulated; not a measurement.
{"formula": "ScWSi", "space_group": "Pnma", "property": "relaxed structure and formation energy", "method": {"name": "r²SCAN", "program": "our DFT code", "known_error": "On alloys and other crystals with few anions or none in our tests, it missed measured formation enthalpies by 0.05 eV per atom and volumes by 1.5% on average. Its competing phases and elements may have used any of our builds. Put on one zero, their energies agreed within 0.13 meV per atom in nine of ten, but about one magnetic run in fifty ended in another state."}, "notes": ["A learned potential took the relaxation's first steps, and DFT finished it. No distortion of lower symmetry was looked for, except any that an order of spins or orbitals brings, so the crystal may be unstable against one.", "The values with spin–orbit coupling rest on a further run, with no atom moved. All the others leave it out. In our tests on six compounds, our DFT code and VASP differed by 0.01 eV per atom on average in the coupling's effect on the formation energy.", "The hull is built from a list of measured and predicted phases of these elements, in the same method. Most of those were relaxed by a learned potential and then loosely by DFT, which in a few left the potential's cell as it was.", "In our tests the cohesive energies of 22 transition metals missed by 0.4 eV per atom on average, and a compound carries its elements' errors in proportion.", "The states at the Fermi level are averaged over about 0.1 eV.", "The formation energy is relative to hcp Sc (ferromagnetic in r²SCAN, unlike the real metal; the moments lower that metal by about 40 meV per Sc atom), bcc W and diamond Si.", "Our list of phases has no other structure of this formula, so none was compared."], "values": {"formation_energy_eV_per_atom": -0.575, "energy_above_hull_meV_per_atom": 4, "cohesive_energy_eV_per_atom": 6.13, "band_gap_eV": 0.0, "states_at_fermi_level_per_eV_per_atom": 0.41, "unenhanced_sommerfeld_coefficient_mJ_per_K2_per_mol_of_atoms": 0.97, "density_g_per_cm3": 8.44, "volume_Å3_per_atom": 16.85, "magnetic_order": "none", "formation_energy_with_spin_orbit_eV_per_atom": -0.563, "band_gap_with_spin_orbit_eV": 0.0, "states_at_fermi_level_with_spin_orbit_per_eV_per_atom": 0.42, "dimensions_of_bonding": 3, "is_polar": false, "nearest_neighbours_Å": {"W–Si": 2.53, "Sc–Si": 2.75}, "neighbours": {"Sc": "5 Si (2 at 2.75, 2 at 2.76 and 1 at 2.92 Å), 6 W at 3.05 to 3.42 Å and 4 Sc (2 at 3.26 and 2 at 3.54 Å)", "W": "4 Si (2 at 2.53, 1 at 2.63 and 1 at 2.67 Å), 4 W (2 at 2.67 and 2 at 3.54 Å) and 6 Sc at 3.05 to 3.42 Å", "Si": "4 W (2 at 2.53, 1 at 2.63 and 1 at 2.67 Å) and 5 Sc (2 at 2.75, 2 at 2.76 and 1 at 2.92 Å)"}, "shortest_distances_of_other_pairs_Å": {"Si–Si": 3.54}, "lowest_mixture_of_other_formulas": [{"formula": "ScSi", "space_group": "Cmcm", "share_of_atoms": 0.667, "formation_energy_eV_per_atom": -0.87, "structure_is_from": "the Materials Project"}, {"formula": "W", "share_of_atoms": 0.333}], "energy_above_that_mixture_meV_per_atom": 4}, "structure": {"cell": {"a": 7.009, "b": 3.535, "c": 8.159}, "sites": [["Sc", "4c", 0.0418, 0.25, 0.1641], ["W", "4c", 0.1263, 0.25, 0.5567], ["Si", "4c", 0.2583, 0.25, 0.8586]], "relaxed_in": "r²SCAN", "before_relaxation": {"source": "a calculated one from the Open Quantum Materials Database", "space_group": "Pnma", "cell": {"a": 7.027, "b": 3.542, "c": 8.192}, "sites": [["Sc", "4c", 0.042, 0.25, 0.1641], ["W", "4c", 0.1267, 0.25, 0.5573], ["Si", "4c", 0.2574, 0.25, 0.8586]]}}, "notes_on_the_results": {"notes": ["The relaxed crystal is itself among the listed phases, one from OQMD.", "No lower state came from starting with parallel or opposed spins."]}, "run_times": {"relaxation_and_ground_state": ["The learned potential PET-MAD, first guess at the structure, which DFT may not use (12 atoms): 13 s on 4 vCPUs (AMD EPYC).", "Our DFT code, r²SCAN single point, 12 runs: from 9 s (12 atoms, 192 k-points, light settings) to 3.4 min (24 atoms, 96 k-points, spin-polarised, light settings) on 4 vCPUs, summing to 7.3 min.", "Our DFT code, r²SCAN relaxation (12 atoms, 192 k-points, 6 steps): 27 s on 4 vCPUs (AMD EPYC 9R14).", "Our DFT code, r²SCAN single point with band energies (12 atoms, 216 k-points, bands at 204 k-points): 8 s on 16 vCPUs (AMD EPYC).", "Our DFT code, r²SCAN single point with density of states (12 atoms, 108 k-points, 864-point k-mesh for the density of states): 27 s on 4 vCPUs (Intel Xeon 6975P-C).", "Our DFT code, r²SCAN+SOC single point with density of states (12 atoms, 108 k-points, 864-point k-mesh for the density of states): 20 s on 16 vCPUs (AMD EPYC).", "Together these used 41 vCPU-minutes."]}}